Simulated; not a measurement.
{"formula": "Yb2O2Se", "space_group": "P-3m1", "property": "electric field gradients and quadrupole couplings", "method": {"name": "r²SCAN", "program": "dft", "known_error": "In our tests on 74 crystals, none a known magnet or with a U, 83 quadrupole couplings lay typically 10% from the measured ones, but small ones can be far off, and in four salts with nearly degenerate d orbitals Fe's Mössbauer splittings were mostly 1.6 to 3 times too large."}, "notes": ["The gradients are for atoms at rest. Vzz is the tensor's principal value of largest size. A coupling is the size of eQVzz/h, for the isotope's tabulated quadrupole moment Q (Stone, IAEA, INDC(NDS)-0833, 2021).", "Spin–orbit coupling is left out, which can move the gradients at and beside Yb. In our tests it moved some heavy elements' by next to nothing, and Bi's in Bi₂Se₃ by over half.", "The gradients are those of the magnetic state, whose order, uneven filling of the orbitals or slight distortion can give a site a gradient or an asymmetry that the structure's symmetry forbids. Where it makes a site's atoms differ, the largest is given. An NQR line leaves out the hyperfine field of that order, which would split it.", "The remaining notes are on the crystal's structure and ground state.", "r²SCAN binds trivalent Yb too weakly, by about 0.6 eV for each Yb atom beyond its usual error, and divalent YbCl₂ by 0.4, in our tests against measurement. It also puts Yb's filled 4f levels too high, which narrows the gap of a compound of divalent Yb or closes it.", "r²SCAN can give a metal moments that are too large, or that the real one lacks, and can choose the wrong order."], "caution": "Some of these results are doubtful; see the notes after them.", "values": {"sites": {"Yb": {"Vzz_1e21_V_per_m2": null}, "O": {"Vzz_1e21_V_per_m2": -1.59, "asymmetry": 0.0, "Vzz_axis": "along c (towards a neighbouring Yb)", "isotope": "17O", "quadrupole_coupling_size_MHz": 0.987, "highest_NQR_line_MHz": 0.296}, "Se": {"Vzz_1e21_V_per_m2": 1.91, "asymmetry": 0.0}}}, "structure": {"cell": {"a": 3.748, "c": 6.832}, "sites": [["Yb", "2d", "1/3", "2/3", 0.2958], ["O", "2d", "1/3", "2/3", 0.6255], ["Se", "1a", 0, 0, 0]], "relaxed_in": "r²SCAN", "starting_structure": "a measured one from the Crystallography Open Database"}, "ground_state": {"method": "r²SCAN", "program": "dft", "energy_above_hull_meV_per_atom": 0, "magnetic_order": "ferromagnetic", "kind_of_order_is_decided_in_this_method": false}, "notes_on_the_results": {"notes": ["In 10²¹ V/m², Vzz comes out as +4.91 (asymmetry 0.00) at Yb. That isn't given as a value, since the f shell may be partly filled, and this calculation can't be relied on for which of its orbitals are filled.", "By Löwdin's projections, O's p orbital along the axis of Vzz holds 1.68 electrons, and the two across it 1.65 each on average. These counts move charge from anions to cations, so they compare only between sites with like neighbours, and to about 0.03 electron. In our tests an imbalance of under 0.2 electron followed the gradient poorly.", "At Se, a coarser mesh of k-points may change the gradient by up to a quarter, or by 0.04 × 10²¹ V/m² where it is small.", "The remaining notes are on the crystal's structure and ground state.", "The magnetic order is undecided, since the lowest states are too close to rank with confidence.", "With an open 4f shell on Yb, the crystal may really have a gap: in our tests r²SCAN left none in NaYbS₂, to which HSE06 gave 2.2 eV."]}, "run_times": {"this_property": ["r²SCAN single point with electric field gradients, 2 runs (5 atoms, spin-polarised): 28 s (2,890 k-points) and 59 s (5,808 k-points) on 16 vCPUs (AMD EPYC).", "r²SCAN single point (5 atoms, 1,352 k-points, spin-polarised): 47 s on 4 vCPUs (AMD EPYC).", "Together these used 26 vCPU-minutes."]}}